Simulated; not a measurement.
{"formula": "CrMnRu2", "space_group": "Amm2", "property": "orbital make-up of the electronic states", "method": {"name": "r²SCAN, with Löwdin's projections of the states", "program": "our DFT code", "known_error": "In our tests on 61 crystals, our DFT code and VASP agreed within 0.05 eV on a centre and 1 point on a share nine times in ten, but another choice of orbitals often changes a share by 10 to 60% of itself, and typically moves a centre by 0.1 eV, or by 0.3 for an early metal's d and 0.7 for a metal's p."}, "notes": ["Our DFT code projects the states on free atoms' orbitals, made orthogonal by Löwdin's method, and our own script averages over energy, so counts and shares are approximate.", "A shell's centre is the mean energy of the middle 80% of its filled states, over all its element's atoms, and its marks are the means around their 10% and 90% points. Its count includes its share of the bonds, so a formally empty shell has one too.", "Energies are from the Fermi level, and states are counted down to −12 eV, or −17 for Cr 3d. A shell may have gaps between its marks, so its centre is a mean and needn't be a level. Weight in a distant band can pull a mark far out, and the centre too.", "Densities of states are of both spins, and are converged to about 5%, except beside narrow peaks and in dips. Those at the Fermi level are averaged over about 0.1 eV, so beside a steep edge they take in its tail.", "The rest of the states lies in shells that aren't named, such as most elements' outer s, or in no orbital, as between the atoms. Most metals' empty p shells aren't projected on, so their neighbours' counts and shares take in part of that weight.", "The remaining notes are on the crystal's structure and ground state.", "r²SCAN puts the magnetic metals Cr, Fe and Co too low in energy beside many of their compounds, so one that has been made can seem unstable, most of all where that element is among its competing phases.", "r²SCAN can give a metal moments that are too large, or that the real one lacks, and can choose the wrong order."], "caution": "The crystal's structure or ground state is in some doubt; see the notes after the results.", "structure": {"cell": {"a": 4.063, "b": 2.662, "c": 9.849}, "sites": [["Cr", "2a", 0, 0, 0], ["Mn", "2b", 0.5, 0, 0.131], ["Ru", "2a", 0, 0, 0.7468], ["Ru", "2b", 0.5, 0, 0.3832]], "relaxed_in": "r²SCAN", "starting_structure": "a calculated one from the Alexandria database"}, "values": {"filled_shells": {"Cr 3d": {"electrons_per_atom": 5.0, "centre_eV": -2.27, "lower_mark_eV": -4.5, "upper_mark_eV": -0.7}, "Mn 3d": {"electrons_per_atom": 5.6, "centre_eV": -2.9, "lower_mark_eV": -4.7, "upper_mark_eV": -1.0}, "Ru 4d": {"electrons_per_atom": 7.3, "centre_eV": -2.84, "lower_mark_eV": -5.0, "upper_mark_eV": -0.7}}, "states_at_the_fermi_level_per_eV_per_atom": 0.67, "mean_states_per_eV_per_atom_in_ranges_from_the_fermi_level": {"−1.5 to 0 eV": 1.16, "−0.3 to 0 eV": 0.73, "0 to 0.3 eV": 0.67, "0 to 1.5 eV": 0.83}, "shares_at_the_fermi_level_percent": {"Ru 4d": 55, "Cr 3d": 18, "Mn 3d": 14, "the rest": 13}, "states_at_the_fermi_level_per_eV_per_atom_of_its_element": {"Cr 3d": 0.47, "Mn 3d": 0.38, "Ru 4d": 0.74}}, "ground_state": {"method": "r²SCAN", "program": "our DFT code", "energy_above_hull_meV_per_atom": 141, "magnetic_order": "antiferromagnetic"}, "notes_on_the_results": {"notes": ["Within 1.5 eV of the Fermi level the density of states, per eV and atom and averaged over about 0.1 eV, is highest (1.58) at −1.15 eV. Within 1.5 eV of the Fermi level it is lowest (0.58) at +1.25 eV.", "The remaining notes are on the crystal's structure and ground state.", "Another structure of this formula, one built by analogy with a form of VMnRu₂, in space group Fm-3m, lies 31 meV per atom below the crystal.", "In its magnetic order, a distortion strains the crystal by up to 0.3% and shifts atoms by up to 0.07 Å, which is averaged out in the structure that is given."]}, "run_times": {"this_property": ["Our DFT code, r²SCAN single point with density of states (8 atoms, 441 k-points, 2,704-point k-mesh for the density of states, spin-polarised): 52 s on 16 vCPUs (AMD EPYC)."]}}